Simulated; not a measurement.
{"formula": "TaMo2", "space_group": "P-3m1", "property": "plasma frequency and Fermi velocity", "method": {"name": "r²SCAN", "program": "The DFT code and BoltzTraP2 26.3.1", "known_error": "In our tests on 28 metals, its plasma frequencies missed the measured ones by 13% in the median and were mostly too high, most of all in the magnets Fe and FeSn, at 1.7 and 2.6 times the measured."}, "notes": ["BoltzTraP2 interpolated the bands from 1661 irreducible k-points. The sums over the Fermi surface are at 300 K, without spin–orbit coupling. The plasma frequency is Drude's, unscreened. All electrons are taken to have one mean free path λ, which isn't calculated. Correlations that make electrons heavier are left out."], "caution": "The crystal's structure or ground state is in some doubt; see the notes after the results.", "values": {"plasma_frequency_eV": 7.18, "rms_fermi_velocity_1e5_m_per_s": 8.26, "resistivity_times_mean_free_path_1e-16_ohm_m2": 8.23, "lowest_plasma_frequency_eV": 6.84, "highest_plasma_frequency_eV": 7.35, "resistivity_times_mean_free_path_along_best_axis_1e-16_ohm_m2": 8.04, "resistivity_times_mean_free_path_along_worst_axis_1e-16_ohm_m2": 8.63}, "structure": {"cell": {"a": 4.519, "c": 5.529}, "sites": [["Ta", "2d", "1/3", "2/3", 0.1647], ["Mo", "1a", 0, 0, 0], ["Mo", "1b", 0, 0, 0.5], ["Mo", "2d", "1/3", "2/3", 0.6629]], "relaxed_in": "r²SCAN", "starting_structure": "a calculated one from the Alexandria database"}, "ground_state": {"method": "r²SCAN", "program": "dft", "energy_above_hull_meV_per_atom": 25, "magnetic_order": "none"}, "notes_on_the_results": {"notes": ["The plasma frequency is 7.35 eV in the ab plane and 6.84 along c, with a root mean square of 7.18. On their own k-mesh, these sums have 0.47 states per eV and atom at the Fermi level.", "The resistivity times λ is 8.04 × 10⁻¹⁶ Ω m² in the ab plane and 8.63 along c, with a harmonic mean of 8.23.", "The remaining notes are on the crystal's structure and ground state.", "The crystal lies 25 meV per atom above another structure of this formula, one from OQMD in space group I4/mmm."]}, "run_times": {"this_property": ["r²SCAN single point with band energies, 5 runs (6 atoms, 525 k-points): from 15 s (bands at 102 k-points) to 38 s (bands at 320 k-points) on 4 vCPUs (Intel Xeon), summing to 2.3 min.", "r²SCAN single point with band energies, 2 runs (6 atoms, 525 k-points): 10 s (bands at 1,661 k-points) and 15 s (bands at 606 k-points) on 16 vCPUs.", "BoltzTraP2, band interpolation and Boltzmann transport, 4 runs (6 atoms, 6 bands): from 11 s (231 irreducible k-points) to 37 s (1,661 irreducible k-points) on 4 vCPUs (AMD EPYC), summing to 74 s.", "Together these used 21 vCPU-minutes."]}}